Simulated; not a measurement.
{"formula": "ZrB12", "space_group": "Fm-3m", "property": "relaxed structure and ground state", "method": {"name": "r²SCAN", "program": "dft", "in_general": "The crystal is relaxed with density functional theory in a plane-wave PAW code, using r²SCAN, a meta-GGA functional, with spin. DFT starts from a learned potential's guess (PET-MAD or PET-OMat) where that lies near the starting structure, and from the starting structure too where the guess goes far. A few collinear magnetic orders are tried wherever a moment survives, and the relaxation keeps the starting symmetry unless such an order lowers it. All this is at 0 K, for perfectly ordered crystals, without zero-point energy, spin–orbit coupling, a Hubbard U or long-range dispersion forces."}, "structure": {"cell": {"a": 7.393}, "sites": [["Zr", "4a", 0, 0, 0], ["B", "48i", 0.5, 0.1696, 0.1696]], "relaxed_in": "r²SCAN", "starting_structure": "a measured one from the Crystallography Open Database", "before_relaxation": {"space_group": "Fm-3m", "cell": {"a": 7.408}, "sites": [["Zr", "4a", 0, 0, 0], ["B", "48i", 0.5, 0.1698, 0.1698]]}}, "values": {"volume_Å3_per_atom": 7.77, "density_g_per_cm3": 3.63, "formation_energy_eV_per_atom": -0.228, "cohesive_energy_eV_per_atom": 6.38, "band_gap_eV": 0.0, "magnetic_order": "none"}, "measured": ["Measured at 293 K: a = 7.408 Å (Zeitschrift für Kristallographie - New Crystal Structures 217, 301, 2002; COD 8100741). The relaxed volume is 0.6% smaller. In the measured cell, the relaxed fractional coordinates put every atom within 0.01 Å of its measured place."], "notes_on_the_results": {"notes": ["Relaxed ZrB₁₂: space group Fm-3m, 13 atoms in the primitive cell, 7.77 Å³ per atom, 3.63 g/cm³", "Neighbours: Zr has 24 B at 2.75 Å. B has 5 B (1 at 1.68 and 4 at 1.77 Å) and 2 Zr at 2.75 Å.", "Formation energy: −0.228 eV per atom, from ω-Zr (space group P6/mmm, lower in r²SCAN than its usual form) and α-rhombohedral B (space group R-3m).", "Magnetism: no moments survive from a start with parallel spins.", "Band gap (r²SCAN): none, so it is a metal. The density of states at the Fermi level, averaged over about 0.1 eV, is 0.10 per eV per atom."]}, "run_times": {"this_calculation": ["r²SCAN single point, 4 runs (13 atoms): from 4 s (7×7×7 k-mesh, light settings) to 10 s (1,024 k-points) on 4 vCPUs, summing to 27 s.", "r²SCAN relaxation (13 atoms, 7×7×7 k-mesh, 5 steps): 6 s on 4 vCPUs (AMD EPYC).", "r²SCAN single point with band energies (13 atoms, 432 k-points, bands at 83 k-points): 6 s on 4 vCPUs (AMD EPYC).", "Together these used 2.6 vCPU-minutes."]}}